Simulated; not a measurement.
{"property": "formation energy and charge levels of a defect in a 2D semiconductor or insulator", "host": "monolayer InSe (GaSe type)", "formula": "InSe", "defect": "Br on a site of Se", "symbol": "Br_Se", "series": ["Atoms on a site of Se, in monolayer InSe, with what is put in changing", "Monolayers with Br on the site of an anion, with the host changing"], "method": "Plane-wave PAW DFT in our DFT code, on a free-standing monolayer that repeats only in its plane, with no symmetry and no vibrations. r²SCAN+rVV10 made 66 rough relaxations in a cell of 36 sites at one k-point, from different sites, remade bonds, random moves and net spins, and from the lowest neutral shapes among 120 relaxations in the learned potential PET-MAD and in another. r²SCAN+rVV10 relaxed the lowest few at each charge in the main cell of 144 sites at Γ, and HSE06, which has no dispersion here, relaxed the lowest few of those, and each charge's shape at the next. r²SCAN+rVV10 also tried HSE06's lowest. rev-vdW-DF2 relaxed only r²SCAN+rVV10's lowest, or failing that HSE06's. Each of these three functionals has its own lattice, which is held. Forces were brought under 0.025 eV/Å. The charges from −2 to +2 were tried. The screened hybrid is a single point on HSE06's structure. It is r²SCAN with a share of exact exchange that follows the sheet's calculated screening, from 14% at short range to 100% at long range. Spin–orbit coupling is only in the values that name it, which are single points with any moment along the normal. Each listed charge's lowest state in the main cell was tested by our DFT code's search for lower electronic states. A charged cell is corrected to a lone defect by our own form of the dielectric-slab correction (after Komsa and others, Phys. Rev. X 4, 031044), with r²SCAN+rVV10's static polarisabilities and the far atoms' potentials.", "lab_check_and_known_error": "This kind missed its lab check for levels, sites and ionisation energies, and passed it for the type of doping. The levels were measured by tunnelling in Mo and W dichalcogenides on substrates, while these sheets are free, and are themselves uncertain by 0.1 to 0.35 eV. With spin–orbit shifts added, HSE06's one-electron levels missed 21 measured depths by 0.30 eV on average (14% of the gap, against a mark of 10%), mostly by being shallower, and ordered 87% of clearly different pairs rightly. Its charge transition levels missed 12 by 0.29 eV (15%), the screened hybrid's by 0.27 (14%), and both ordered only 55% rightly. HSE06 had the measured type of doping in 24 of 26 cases, and the site, shape or spin in 10 of 14, some of them measured on thicker crystals, and two hosts' ionisation energies missed by 3% on average. Before doubtful measurements were set aside those were 25 of 29, 10 of 15 and, for three hosts, 6%. No formation energy was checked against a measurement. In r²SCAN+rVV10, and mostly in Mo and W dichalcogenides, a cell about twice as large moved formation energies and levels by 0.02 eV on average (under 1% of the mean energy or gap), though a shallow carrier's can move by 0.2. In that functional VASP repeated 49 formation energies to 0.02 eV on average (0.7% of their mean size), and 99 levels to under 0.01 eV (0.3% of the gap). In 59 cases from across this kind, a search with three times the starts found an HSE06 state that was over 0.1 eV lower (4% of a typical gap) at 10 of 195 charges, by up to 0.85 eV, though at none in a Mo or W dichalcogenide.", "definitions": "A defect counts as named while its guests stay near their sites and no other atom leaves its own by most of a bond. Other defects of the same atoms, such as swaps, weren't searched in full. Charge transition levels are thermodynamic, between the lowest shapes and spins found at each charge, and include the weakly screened energy of charging a sheet in vacuum. Of the band gaps, only the screened hybrid's and G₀W₀'s have that energy too, so a level just beyond another method's edge (a negative depth) can be inside a free sheet's gap. The screened hybrid's depths can be a few tenths of an eV too large, as its gap is mostly wider than G₀W₀'s and lacks spin–orbit coupling. A substrate or a dielectric would narrow the gap, and make donors and acceptors shallower. A carrier spreads over the cell if its mean weight on the outer half of the atoms is over 60% of that on all. A charge that is only such a carrier isn't counted, and a method that doesn't hold a charge has no value for its levels. A defect that is positive at mid-gap acts as a donor, and one that is negative as an acceptor, while a neutral one may still be a deep trap. There two charges are given where a level lies within 0.1 eV, and a neutral defect's spread carrier counts as given up. The screening length is 2π times the in-plane polarisability. One-electron levels are Kohn–Sham eigenvalues above that method's valence band, aligned by the far atoms with no charge correction. They're among the ten bands on either side of the last filled one, less those that spread over the cell. Without spin or spin–orbit coupling each holds two electrons. HSE06's solid reservoirs have r²SCAN+rVV10's cells, which are scaled to its own minimum unless they hold layers, chains or molecules. In a limit that is rich in one of the host's elements, the monolayer sets the other's, and no further compound is considered. A method in which the monolayer is unstable against its elements has no such limits. Heights count from the bent sheet, and nearest atoms are in Å from the defect's middle, with z along the normal. Moments are Hirshfeld's. A small v is a vacancy.", "notes": ["At the charge +2, r²SCAN+rVV10 didn't hold a further hole at the defect.", "In r²SCAN+rVV10 the level to the charge -2 lies well inside the conduction band, and isn't listed."], "host_values": {"lattice_constants_Å": {"HSE06": [4.039], "r²SCAN+rVV10": [4.007], "rev-vdW-DF2": [4.049]}, "bonds_in_HSE06_Å": {"In–Se": [2.65], "In–In": [2.8]}, "band_gap_eV": {"HSE06": 2.27, "screened hybrid": 3.18, "r²SCAN+rVV10": 2.07, "rev-vdW-DF2": 1.46, "r²SCAN+rVV10 with spin–orbit coupling": 2.05, "G₀W₀ from r²SCAN, on HSE06's structure": 3.02}, "valence_band_from_the_vacuum_eV": {"HSE06": -6.43, "screened hybrid": -6.95, "r²SCAN+rVV10": -6.27, "rev-vdW-DF2": -6.16, "r²SCAN+rVV10 with spin–orbit coupling": -6.24}, "static_screening_length_in_r²SCAN+rVV10_Å": 40.1, "carriers_trapped_by_the_perfect_sheet": {"about": "In the same cells and methods, the sheet with no defect was searched for a pair of holes or of electrons that traps itself, from joined atoms and broken bonds, and in HSE06 for a single carrier, from a few distortions. A positive depth means that they are lower trapped than in the band, and a negative one that the state is metastable. No barrier to trapping was calculated, and none of this was checked against a measurement.", "states": [{"carriers": "a hole", "structure_in_HSE06": "No bond is made or broken. The largest moment is 0.09 μB, on Se.", "transition": "(+1/0)", "above_the_valence_band_eV": {"HSE06": -0.24, "screened hybrid": 0.2}}, {"carriers": "two holes", "structure_in_HSE06": "One In lies 1.09 Å outwards from a site of In, with 3 Se at 2.52 Å. One In lies 1.09 Å outwards from a site of In, with 3 Se at 2.52 Å. Those two sites are 2.80 Å apart, one above the other.", "transition": "(+2/0)", "above_the_valence_band_eV": {"HSE06": -0.41, "screened hybrid": -0.05, "r²SCAN+rVV10": -0.74}}]}, "formation_energy_eV_per_formula_unit": {"HSE06": -1.29, "r²SCAN+rVV10": -1.2, "rev-vdW-DF2": -0.89}}, "formation_energy_when_neutral_eV": {"caution": "Some of these results are doubtful; see the notes after them.", "from solid Br (Cmce) and solid Se (P3_121)": {"HSE06": 1.11, "r²SCAN+rVV10": 1.1, "rev-vdW-DF2": 0.57}, "on the two limits": "They are lower bounds, since a guest's own compounds with the host's elements may form first, which can raise them by several eV.", "In-rich, with Br from solid Br (Cmce)": {"HSE06": -0.19, "r²SCAN+rVV10": -0.1, "rev-vdW-DF2": -0.32}, "Se-rich, with Br from solid Br (Cmce)": {"HSE06": 1.11, "r²SCAN+rVV10": 1.1, "rev-vdW-DF2": 0.57}, "notes_on_the_results": {"caution": ["A carrier spreads over the cell, so this value depends on the cell's size. In r²SCAN+rVV10 it moves by +0.28 eV from Γ to the zone's boundary."]}}, "charge_with_the_Fermi_level_at_mid_gap": {"HSE06": "+1", "screened hybrid": "+1", "r²SCAN+rVV10": "+1", "rev-vdW-DF2": "+1"}, "charges_stable_within_the_gap": {"HSE06": [1, 0, -1], "screened hybrid": [1, -1]}, "charge_transition_levels": [{"transition": "(+1/0)", "caution": "Some of these results are doubtful; see the notes after them.", "from_the_vacuum_eV": {"HSE06": -4.56, "screened hybrid": -4.53, "r²SCAN+rVV10": -4.58, "rev-vdW-DF2": -5.06, "r²SCAN+rVV10 with spin–orbit coupling": -4.57}, "above_the_valence_band_eV": {"HSE06": 1.87, "screened hybrid": 2.42, "r²SCAN+rVV10": 1.69, "rev-vdW-DF2": 1.1, "r²SCAN+rVV10 with spin–orbit coupling": 1.67}, "below_the_conduction_band_eV": {"HSE06": 0.4, "screened hybrid": 0.76, "r²SCAN+rVV10": 0.38, "rev-vdW-DF2": 0.37, "r²SCAN+rVV10 with spin–orbit coupling": 0.38}, "notes_on_the_results": {"caution": ["A carrier spreads over the cell, so this is a shallow, band-like level whose depth is mostly set by the cell's size, above all in the screened hybrid. In r²SCAN+rVV10 it moves by +0.28 eV from Γ to the zone's boundary. In the screened hybrid the charge 0 is never the lowest (negative U)."]}}, {"transition": "(0/-1)", "caution": "Some of these results are doubtful; see the notes after them.", "from_the_vacuum_eV": {"HSE06": -4.45, "screened hybrid": -4.57, "r²SCAN+rVV10": -4.55, "rev-vdW-DF2": -4.39, "r²SCAN+rVV10 with spin–orbit coupling": -4.55}, "above_the_valence_band_eV": {"HSE06": 1.98, "screened hybrid": 2.38, "r²SCAN+rVV10": 1.72, "rev-vdW-DF2": 1.77, "r²SCAN+rVV10 with spin–orbit coupling": 1.69}, "below_the_conduction_band_eV": {"HSE06": 0.29, "screened hybrid": 0.8, "r²SCAN+rVV10": 0.35, "rev-vdW-DF2": -0.31, "r²SCAN+rVV10 with spin–orbit coupling": 0.36}, "notes_on_the_results": {"caution": ["A carrier spreads over the cell at one of the two charges, so this value depends on the cell's size. In r²SCAN+rVV10 it moves by -0.25 eV from Γ to the zone's boundary. In the screened hybrid the charge 0 is never the lowest (negative U)."]}}, {"transition": "(+1/-1)", "from_the_vacuum_eV": {"HSE06": -4.51, "screened hybrid": -4.55, "r²SCAN+rVV10": -4.57, "rev-vdW-DF2": -4.72, "r²SCAN+rVV10 with spin–orbit coupling": -4.56}, "above_the_valence_band_eV": {"HSE06": 1.93, "screened hybrid": 2.4, "r²SCAN+rVV10": 1.7, "rev-vdW-DF2": 1.43, "r²SCAN+rVV10 with spin–orbit coupling": 1.68}, "below_the_conduction_band_eV": {"HSE06": 0.34, "screened hybrid": 0.78, "r²SCAN+rVV10": 0.37, "rev-vdW-DF2": 0.03, "r²SCAN+rVV10 with spin–orbit coupling": 0.37}}], "agreement_of_the_methods": "HSE06, r²SCAN+rVV10 and rev-vdW-DF2 agree on the sign of the formation energy from the elements, and span 0.54 eV, or 49% of the largest. HSE06, screened hybrid, r²SCAN+rVV10 and rev-vdW-DF2 agree on its charge at mid-gap. From the vacuum, the 4 functionals' (+1/0) levels span 0.53 eV, or 23% of HSE06's gap. From the vacuum, the 4 functionals' (0/-1) levels span 0.18 eV, or 8% of HSE06's gap. From the vacuum, the 4 functionals' (+1/-1) levels span 0.21 eV, or 9% of HSE06's gap.", "states": [{"charge": 1, "method": "HSE06", "net_spin_μB": 0, "structure": "One Br lies 0.15 Å inwards from a site of Se, with 3 In at 2.84 Å.", "Bader_charges_e": ["Br -0.58"], "one_electron_levels_in_the_gap_eV": {"HSE06": [], "r²SCAN+rVV10 with spin–orbit coupling": []}, "charge_correction_eV": 0.68, "nearest_atoms": ["Br 0.00 0.00 2.45", "In 0.00 -2.58 1.27", "In 2.23 1.29 1.27", "In -2.24 1.29 1.27", "Se -2.02 3.50 2.64", "Se 2.02 3.50 2.64", "Se 2.02 -3.50 2.64", "Se 4.04 0.00 2.64", "Se -4.04 0.00 2.64", "Se -2.02 -3.50 2.64"]}, {"charge": 0, "method": "HSE06", "net_spin_μB": 1, "structure": "One Br lies 0.11 Å inwards from a site of Se, with 3 In at 2.83 Å.", "Bader_charges_e": ["Br -0.58"], "electrons_spread_over_the_cell": 1, "one_electron_levels_in_the_gap_eV": {"HSE06": [], "r²SCAN+rVV10 with spin–orbit coupling": []}, "nearest_atoms": ["Br 0.00 0.00 2.49", "In 0.00 -2.56 1.28", "In 2.22 1.28 1.28", "In -2.22 1.28 1.28", "Se 2.02 3.50 2.64", "Se -2.02 3.50 2.64", "Se 2.02 -3.50 2.64", "Se 4.04 -0.01 2.64", "Se -2.02 -3.50 2.64", "Se -4.04 -0.01 2.64"], "next_states_found": [{"higher_by_eV": {"HSE06": 0.05}, "net_spin_μB": 1, "structure": "One Br lies 0.39 Å outwards and 0.45 Å sideways from a site of Se, with 2 In at 2.75 Å. From it, that site's other neighbours are 1 In at 3.25 Å."}, {"higher_by_eV": {"HSE06": 0.08}, "net_spin_μB": 1, "structure": "One Br lies 0.15 Å inwards from a site of Se, with 2 In at 2.72 Å. From it, that site's other neighbours are 1 In at 3.52 Å."}]}, {"charge": -1, "method": "HSE06", "net_spin_μB": 0, "structure": "One Br lies 1.06 Å outwards and 0.78 Å sideways from a site of Se, with 1 In at 2.60 Å. From it, that site's other neighbours are 2 In at 3.45 Å. Of the host's atoms, these have drawn together: In–In from 4.04 to 2.99 Å.", "Bader_charges_e": ["Br -0.60"], "one_electron_levels_in_the_gap_eV": {"HSE06": ["0.06: filled, 66% on Se, 34% on In", "0.16: filled, 65% on Se, 34% on In", "1.06: filled, 57% on In, 34% on Se, 9% on Br"], "r²SCAN+rVV10 with spin–orbit coupling": ["0.05 (×2): filled", "0.16 (×2): filled", "1.01 (×2): filled"]}, "charge_correction_eV": 0.69, "nearest_atoms": ["Br 0.34 0.19 3.77", "In -0.66 -2.11 1.40", "In -2.16 0.48 1.40", "In 1.74 1.01 1.74", "Se 3.88 -0.18 2.72", "Se 1.78 3.45 2.72", "Se -2.26 3.01 2.59", "Se 1.47 -3.46 2.59", "Se -2.44 -3.69 2.64", "Se -4.42 -0.27 2.64"]}], "lowest_neutral_shapes_of_the_search": [{"method": "r²SCAN+rVV10, roughly, in the small cell", "above_the_lowest_eV": 0.0, "net_spin_μB": 1, "structure": "One Br lies 0.21 Å inwards and 0.19 Å sideways from a site of Se, with 2 In at 2.75 Å. From it, that site's other neighbours are 1 In at 3.25 Å."}, {"method": "r²SCAN+rVV10, roughly, in the small cell", "above_the_lowest_eV": 0.01, "net_spin_μB": 1, "structure": "One Br lies 0.40 Å outwards and 0.42 Å sideways from a site of Se, with 2 In at 2.74 and 2.77 Å. From it, that site's other neighbours are 1 In at 3.19 Å."}, {"method": "r²SCAN+rVV10, roughly, in the small cell", "above_the_lowest_eV": 0.04, "net_spin_μB": 1, "structure": "One Br lies 0.55 Å outwards and 0.38 Å sideways from a site of Se, with 3 In at 2.70, 2.96 and 3.07 Å. Around a taken site of Se, In–In has closed from 4.01 to 3.51 Å."}], "run_times": ["r²SCAN+rVV10 single point in our DFT code (36 atoms): 12 s on 4 vCPUs (AMD EPYC).", "r²SCAN+rVV10 rough relaxations of the search, up to eight in turn, in our DFT code, 15 runs (36 atoms): 89 to 3,007 s each on 4 vCPUs (AMD EPYC, Intel Xeon).", "relaxations with a learned potential, and not DFT (36 atoms): 11 s on one shared H100.", "relaxations with the learned potential PET-MAD, and not DFT (36 atoms): 78 s on 16 vCPUs (AMD EPYC).", "r²SCAN+rVV10 single point in our DFT code, 5 runs (144 atoms): 79 to 120 s each on 16 vCPUs (AMD EPYC).", "r²SCAN+rVV10 relaxation in our DFT code, 11 runs (144 atoms): 149 to 1,120 s each on 16 vCPUs (AMD EPYC, Intel Xeon).", "HSE06 single point in our DFT code (144 atoms): 15 s on one H200.", "HSE06 relaxation in our DFT code, 7 runs (144 atoms): 16 to 33 s each on one H200.", "HSE06 search for a lower electronic state in our DFT code, 3 runs (144 atoms): 50 to 56 s each on one H200.", "r²SCAN+rVV10 search for a lower electronic state in our DFT code, 4 runs (144 atoms): 275 to 543 s each on 16 vCPUs (AMD EPYC).", "screened hybrid single point in our DFT code (144 atoms): 53 s on one H200.", "screened hybrid single point with a search for a lower electronic state in our DFT code, 3 runs (144 atoms): 71 to 163 s each on one H200.", "rev-vdW-DF2 single point in our DFT code (144 atoms): 48 s on 16 vCPUs (AMD EPYC).", "rev-vdW-DF2 relaxation with a search for a lower electronic state in our DFT code, 3 runs (144 atoms): 160 to 316 s each on 16 vCPUs (AMD EPYC, Intel Xeon).", "r²SCAN+rVV10 spin–orbit single point in our DFT code (144 atoms): 18 s on one H200.", "r²SCAN+rVV10 spin–orbit single point with a search for a lower electronic state in our DFT code, 3 runs (144 atoms): 17 to 48 s each on one H200.", "HSE06 search for a lower electronic state in our DFT code, in which at least one calculation stopped for want of memory (144 atoms): 1,260 s on 16 vCPUs (Intel Xeon).", "HSE06 search for a lower electronic state in our DFT code (144 atoms): 1,494 s on 60 vCPUs (Intel Xeon)."]}